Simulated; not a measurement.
{"formula": "LiSrBiS3", "space_group": "P2_1/m", "property": "refractive index and optical absorption", "method": {"name": "r²SCAN with spin–orbit coupling, by independent particles, with the shift that would give HSE06's gap without the coupling, and without excitons, local fields or phonons", "program": "dft", "known_error": "In our tests it missed 15 measured gaps of compounds of Tl, Pb or Bi by 0.4 eV on average, mostly too low, and eight refractive indices were 4% too high."}, "notes": ["Each transition is smeared by 0.1 eV, which limits how well an onset is placed.", "The remaining notes are on the crystal's structure and ground state.", "Without spin–orbit coupling, the gap in r²SCAN of a compound of Pb, Bi or Po can be far wider than the real one, as it is in PbTe and Bi₂Te₃.", "With spin–orbit coupling a gap in r²SCAN is usually too narrow, so it needn't be nearer the real one than the gap without."], "caution": "Some of these results are doubtful; see the notes after them.", "values": {"refractive_index_at_long_wavelengths": 2.74, "electronic_permittivity": 7.53, "refractive_index_at_589_nm": 3.25, "refractive_index_at_589_nm_by_polarisation": {"at 28° from a": 3.05, "at 41° from c": 3.34, "along b": 3.35}, "birefringence_at_long_wavelengths": 0.119, "birefringence_at_589_nm": 0.296, "abbe_number": null, "onset_of_direct_absorption_at_1_per_μm_eV": 1.95, "onset_above_band_gap_eV": 0.05, "onset_of_direct_absorption_at_10_per_μm_eV": 2.38, "direct_absorption_at_589_nm_per_μm": 2.8, "efficiency_of_an_ideal_solar_cell_0.5_μm_thick_by_direct_absorption_percent": 22.4}, "structure": {"cell": {"a": 8.477, "b": 4.042, "c": 8.686, "beta": 103.11}, "sites": [["Li", "2e", 0.087, 0.25, 0.0884], ["Sr", "2e", 0.187, 0.25, 0.7351], ["Bi", "2e", 0.6688, 0.25, 0.6674], ["S", "2e", 0.1082, 0.25, 0.37], ["S", "2e", 0.5683, 0.25, 0.3308], ["S", "2e", 0.7994, 0.25, 0.9937]], "relaxed_in": "r²SCAN", "starting_structure": "a calculated one from the Alexandria database"}, "ground_state": {"method": "r²SCAN", "program": "dft", "energy_above_hull_meV_per_atom": 34, "magnetic_order": "none"}, "notes_on_the_results": {"notes": ["Every transition is moved up by 0.34 eV, which without the coupling would make the least direct gap 2.60 eV, as in HSE06. The coupling narrows r²SCAN's least direct gap by 0.66 eV, to 1.60 eV, which the shift makes 1.94 eV. It narrows r²SCAN's band gap by 0.65 eV, and the same change turns the 2.54 eV in HSE06 into 1.89 eV.", "The polarisations' onsets lie close together: their spread, from where one reaches 1 per μm to where all do, is 0.05 eV.", "Up to 9 eV, the mean ε₂, smoothed by 0.1 eV, has peaks of 8.9 at 3.2 eV and 10 at 5.1 eV.", "Light of 589 nm lies above the direct gap, so the index there is the real part of a complex one, which we haven't tested and which can change fast with the wavelength. The mean index rises by 0.1183 from 656 to 486 nm, for an Abbe number of 19.0, which doesn't count, since the crystal absorbs at or near those wavelengths.", "Sunlight (AM1.5G) offers 17.1 mA/cm² above the band gap of 1.89 eV, of which a film 500 nm thick on a mirror, with no reflection at its front, absorbs 15.3. With only the radiative loss of a perfect absorber with that gap, a film's efficiency would be 22.4%.", "Without the coupling, by the same functional and shift, absorption would reach 1 per μm at 2.70 eV, which is 0.16 eV above its band gap of 2.54 eV; the spread between polarisations would be 0.35 eV; the index at 589 nm would be 2.89; a film's efficiency would be 8.2%."]}, "run_times": {"this_property": ["r²SCAN single point (12 atoms, 36 k-points): 8 s on 4 vCPUs (Intel Xeon).", "HSE06 single point with band energies (12 atoms, 48 k-points, bands at 6 k-points): 45 s on 16 vCPUs (Intel Xeon).", "r²SCAN+SOC single point with band energies (12 atoms, 36 k-points, with a search for the band edges over many further k-points): 19 s on 16 vCPUs (Intel Xeon).", "r²SCAN+SOC single point with independent-particle optics (12 atoms, 48 k-points, 1,296-point k-mesh for the optics, 220 bands): 8.6 min on 16 vCPUs (Intel Xeon).", "r²SCAN single point with independent-particle optics (12 atoms, 48 k-points, 1,296-point k-mesh for the optics, 110 bands): 78 s on 16 vCPUs (Intel Xeon).", "r²SCAN single point with independent-particle optics (12 atoms, 72 k-points, 110 bands, k·p interpolation between the k-points): 1.9 min on 4 vCPUs (Intel Xeon).", "Together these used 3.0 vCPU-hours."]}}